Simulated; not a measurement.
{"material": "amorphous SiO₂/largely crystalline HfO₂ with an oxide layer of 75% Pb and 25% Sm", "family": "dipole layers between amorphous silica and largely crystalline hafnia", "design": {"dopant": "Pb", "codopant": "Sm", "share": 25}, "added_cations_1e14_per_cm2": {"Pb": 5.44, "Sm": 1.81}, "method": "Learned potentials made this structure. NEP89 quenched the two films, and PET-MAD relaxed them, and then, with every mass set to 25 u, melted the middle of the stack at 5000 K, held it at 3200 K for 4.5 ps, cooled it to 1400 K in 9 ps and then to 100 K, and relaxed it. r²SCAN in our DFT code at 500 eV (PAW, Γ point, dipole correction) then relaxed it for up to 12 steps, towards 0.12 eV/Å. Atoms tagged 0 stayed where the potentials put them, and those tagged 2 moved as one body. The undoped stacks' and crystalline oxides' values were calculated beforehand in our DFT code, with the same PAW files. A threshold shift is the vacuum step of a blank, which is the same stack with a layer of HfO₂, less this stack's. The learned potential is poor for open 4f shells, so it melted Y in place of Sm, and only the DFT relaxation tells the two apart. There Sm is trivalent, with its 4f electrons held in the core, so their levels are left out of the gap.", "check_against_measurements": "This method missed its check: for six elements, differences between mean shifts were 0.32 V off, where 0.25 was allowed and predicting no change gives 0.44. That supports a large change's direction, and not its size. The other quantities are unchecked. No measured shift was compared for Pb. No measured shift was compared for Sm.", "limits": "There is no silicon channel, gate metal or fixed charge, and the layer was put at the interface by hand. The potentials have no explicit long-range electrostatics. PET-MAD's energies favour large dipoles more than r²SCAN's do, so it probably exaggerates differences between layers. The slab's free faces can set its gap. The melt's height is fixed by an assumed volume for each oxide, which the added thickness mostly repeats.", "note": "This is one small glass. Its step scatters from glass to glass by 0.6 to 1.2 V, depending on the layer, so only the mean of many is a prediction. A state's shares are as our DFT code divides it among the atoms, and another division would give other shares.", "caution": "Some of these results are doubtful; see the notes after them.", "zero_of_the_shifts": "The blank only adds HfO₂ to HfO₂, which should shift nothing, yet its vacuum step lies 0.26 ± 0.05 V from that of the stack with no layer, for an unknown cause. So the zero of these shifts is unsure by about that much, and those from the blank were mostly more negative than the measured ones.", "threshold_shift_of_all_cells_V": {"mean": -0.701, "standard_error": 0.072, "cells": 126, "mean_from_the_stack_with_no_layer": -0.436}, "r2SCAN": {"vacuum_step_hafnia_less_silica_eV": -1.407, "slab_gap_eV": 3.849, "highest_filled_state_shares": {"O": 0.72, "Si": 0.01, "Hf": 0.02, "Pb": 0.24, "Sm": 0.01}, "lowest_empty_state_shares": {"O": 0.41, "Si": 0.01, "Hf": 0.06, "Pb": 0.51, "Sm": 0.01}, "threshold_shift_V": -0.093, "largest_force_left_eV_per_angstrom": 0.119, "dopants": {"Pb": {"effective_coordination_number": 3.23, "oxygen_bond_angstrom": 2.34, "share_of_its_oxygens_on_Si": 0.29, "share_of_its_oxygens_on_Hf": 0.64}, "Sm": {"effective_coordination_number": 5.99, "oxygen_bond_angstrom": 2.321, "share_of_its_oxygens_on_Si": 0.08, "share_of_its_oxygens_on_Hf": 0.85}}, "Si_O_Si_bridges": 45, "oxygens_on_one_Si": 6, "O_O_bonds": 0}, "structure_from_the_learned_potentials": {"cell_angstrom": [10.5, 10.5, 30.0], "elements": "O Si O O O O Si O O O Si O O O Si O O Si O Si O Si O O O Si O Si Si O Si Si O O O O Si O O O O O Si O O O O O Si Si Si Si O O O O O O O O Si O O Si Si Si O O Si O Si O O Hf O Hf Hf Hf Hf O Hf O Hf Hf O O Hf O Hf O Hf O Hf O O Hf O O O Hf O Hf O O O O O O O O O O Hf O O O O O O O O O O O Hf Hf Hf O Hf O O Hf O O O O Hf O Hf O Hf O O O Pb O O Sm Pb Pb O O O O Pb Sm O O Pb Pb O", "tags": "01010000100110100100010101110100001000111101111011010101101111101001001111221122122112121211222211111221222112212122211112221221111212111222212111111111111111111", "positions_angstrom": [[2.121, 7.28, 5.436], [5.911, 0.339, 12.15], [10.264, 1.556, 8.171], [5.144, 3.985, 13.197], [2.691, 8.242, 7.925], [8.355, 8.876, 6.99], [4.831, 10.38, 6.32], [0.05, 10.174, 6.21], [7.477, 3.2, 13.212], [6.27, 8.581, 8.558], [0.687, 0.964, 6.947], [2.489, 10.03, 14.495], [1.804, 2.776, 9.712], [10.127, 7.461, 5.807], [1.425, 7.708, 11.66], [0.096, 8.623, 8.223], [5.405, 4.219, 6.586], [5.364, 5.62, 10.437], [1.073, 3.748, 7.776], [0.381, 2.865, 8.93], [3.674, 9.359, 5.741], [10.275, 2.581, 11.719], [3.021, 3.514, 5.913], [8.243, 8.166, 10.21], [0.8, 4.905, 5.452], [6.633, 8.447, 10.127], [8.136, 8.203, 15.542], [6.231, 3.356, 12.173], [0.868, 6.426, 6.02], [3.993, 5.38, 11.314], [1.425, 3.586, 6.2], [3.498, 0.993, 8.542], [4.831, 1.484, 5.846], [4.603, 10.494, 7.912], [7.046, 0.502, 13.344], [6.742, 6.724, 6.829], [9.913, 8.779, 6.761], [4.023, 2.496, 8.144], [3.29, 0.818, 10.156], [3.297, 2.921, 11.862], [8.187, 8.322, 12.832], [6.285, 9.795, 10.962], [6.857, 8.356, 7.072], [2.646, 8.526, 12.311], [1.146, 6.36, 12.532], [9.875, 3.104, 10.197], [6.405, 4.452, 10.975], [1.055, 6.288, 7.638], [3.665, 4.331, 12.583], [10.263, 5.534, 12.846], [1.317, 7.613, 8.528], [9.04, 7.81, 11.565], [0.813, 2.128, 5.797], [0.002, 8.538, 11.695], [2.126, 0.716, 7.69], [5.879, 1.878, 11.568], [1.085, 1.59, 11.781], [6.137, 9.443, 6.076], [9.186, 1.571, 12.349], [1.596, 7.329, 10.088], [3.532, 9.252, 13.524], [10.441, 3.934, 12.61], [2.736, 4.686, 13.807], [5.452, 5.758, 7.199], [8.116, 1.736, 13.564], [3.242, 7.932, 6.408], [4.287, 6.706, 6.592], [5.881, 7.14, 10.773], [4.372, 2.923, 6.601], [5.309, 5.519, 8.806], [2.423, 1.974, 10.943], [9.214, 6.179, 11.734], [7.732, 5.684, 17.093], [7.825, 5.745, 19.171], [2.565, 3.342, 22.543], [4.316, 4.757, 23.029], [4.278, 5.481, 18.961], [0.701, 0.562, 19.095], [4.315, 10.004, 23.042], [6.07, 5.869, 22.749], [6.209, 8.433, 20.431], [9.564, 3.339, 22.547], [0.815, 4.754, 23.029], [2.359, 8.472, 20.378], [2.865, 6.87, 19.276], [2.565, 0.617, 22.746], [9.56, 3.153, 20.447], [4.314, 8.63, 24.514], [9.572, 8.363, 20.373], [7.812, 3.381, 24.502], [0.893, 5.678, 19.154], [7.824, 9.771, 20.928], [9.566, 2.088, 24.131], [2.565, 8.591, 22.559], [4.312, 3.385, 24.5], [0.816, 10.002, 23.042], [7.883, 7.235, 20.626], [9.491, 9.785, 18.929], [4.374, 1.943, 20.64], [2.018, 9.773, 16.42], [0.938, 5.67, 17.152], [7.817, 4.754, 23.032], [0.815, 6.189, 24.56], [9.575, 4.525, 18.99], [4.316, 0.946, 24.559], [6.063, 3.344, 22.545], [6.063, 8.592, 22.559], [4.478, 5.511, 16.926], [7.78, 4.493, 20.868], [0.816, 0.944, 24.561], [0.818, 3.383, 24.5], [6.383, 9.6, 18.817], [2.566, 7.336, 24.138], [4.381, 4.519, 20.839], [7.821, 6.188, 24.562], [9.565, 0.611, 22.751], [6.068, 0.617, 22.748], [0.825, 4.458, 20.898], [9.455, 1.83, 18.664], [0.807, 0.756, 16.922], [0.751, 7.217, 20.596], [9.567, 5.867, 22.744], [9.564, 8.588, 22.558], [4.316, 6.19, 24.558], [6.07, 3.032, 20.423], [7.814, 10.002, 23.044], [6.066, 2.092, 24.129], [0.71, 1.952, 20.617], [2.57, 2.959, 20.427], [6.234, 1.692, 18.756], [6.132, 4.334, 18.826], [2.566, 2.093, 24.128], [7.857, 1.944, 20.738], [2.564, 5.869, 22.744], [4.278, 9.36, 20.677], [0.651, 8.412, 15.983], [7.852, 0.55, 19.276], [7.816, 0.943, 24.564], [9.567, 7.335, 24.138], [0.816, 8.63, 24.514], [6.067, 7.338, 24.14], [9.54, 7.016, 18.74], [7.811, 8.629, 24.516], [5.779, 6.866, 19.279], [6.226, 4.134, 16.523], [8.733, 1.625, 15.038], [4.392, 8.165, 14.378], [9.679, 6.819, 16.504], [9.549, 9.556, 14.45], [5.537, 8.345, 16.452], [1.975, 9.437, 18.634], [9.669, 5.875, 14.319], [2.535, 4.304, 18.932], [4.004, 9.89, 16.96], [7.355, 6.706, 14.057], [4.408, 0.421, 18.906], [0.785, 9.787, 20.882], [4.523, 10.354, 12.812], [2.674, 6.168, 15.463], [10.176, 2.664, 16.502], [2.505, 1.539, 18.929]]}, "structure_after_r2SCAN": {"cell_angstrom": [10.5, 10.5, 30.0], "elements": "O Si O O O O Si O O O Si O O O Si O O Si O Si O Si O O O Si O Si Si O Si Si O O O O Si O O O O O Si O O O O O Si Si Si Si O O O O O O O O Si O O Si Si Si O O Si O Si O O Hf O Hf Hf Hf Hf O Hf O Hf Hf O O Hf O Hf O Hf O Hf O O Hf O O O Hf O Hf O O O O O O O O O O Hf O O O O O O O O O O O Hf Hf Hf O Hf O O Hf O O O O Hf O Hf O Hf O O O Pb O O Sm Pb Pb O O O O Pb Sm O O Pb Pb O", "tags": "01010000100110100100010101110100001000111101111011010101101111101001001111221122122112121211222211111221222112212122211112221221111212111222212111111111111111111", "positions_angstrom": [[2.121, 7.28, 5.436], [5.922, 0.402, 12.049], [10.264, 1.556, 8.171], [5.169, 3.975, 13.148], [2.691, 8.242, 7.925], [8.355, 8.876, 6.99], [4.831, 10.38, 6.32], [0.05, 10.174, 6.21], [7.517, 3.243, 13.101], [6.27, 8.581, 8.558], [0.687, 0.964, 6.947], [2.565, 9.686, 14.276], [1.799, 2.786, 9.715], [10.127, 7.461, 5.807], [1.482, 7.685, 11.61], [0.096, 8.623, 8.223], [5.405, 4.219, 6.586], [5.394, 5.667, 10.419], [1.073, 3.748, 7.776], [0.381, 2.865, 8.93], [3.674, 9.359, 5.741], [10.311, 2.562, 11.697], [3.021, 3.514, 5.913], [8.318, 8.232, 10.102], [0.8, 4.905, 5.452], [6.708, 8.482, 10.098], [7.779, 8.128, 15.384], [6.258, 3.388, 12.094], [0.868, 6.426, 6.02], [4.038, 5.432, 11.316], [1.425, 3.586, 6.2], [3.498, 0.993, 8.542], [4.831, 1.484, 5.846], [4.603, 10.494, 7.912], [7.02, 0.569, 13.27], [6.742, 6.724, 6.829], [9.913, 8.779, 6.761], [4.023, 2.496, 8.144], [3.299, 0.822, 10.15], [3.324, 2.954, 11.807], [8.23, 8.332, 12.677], [6.353, 9.836, 10.907], [6.857, 8.356, 7.072], [2.833, 8.415, 12.066], [1.154, 6.401, 12.558], [9.853, 3.049, 10.183], [6.446, 4.516, 10.942], [1.055, 6.288, 7.638], [3.689, 4.347, 12.546], [10.251, 5.541, 12.694], [1.317, 7.613, 8.528], [9.143, 7.851, 11.439], [0.813, 2.128, 5.797], [0.097, 8.585, 11.63], [2.126, 0.716, 7.69], [5.902, 1.931, 11.451], [1.12, 1.572, 11.775], [6.137, 9.443, 6.076], [9.254, 1.57, 12.408], [1.573, 7.229, 10.057], [3.708, 9.135, 13.278], [10.544, 3.955, 12.483], [2.752, 4.666, 13.77], [5.452, 5.758, 7.199], [8.103, 1.783, 13.531], [3.242, 7.932, 6.408], [4.287, 6.706, 6.592], [5.976, 7.166, 10.773], [4.372, 2.923, 6.601], [5.309, 5.519, 8.806], [2.44, 1.979, 10.93], [9.341, 6.223, 11.493], [7.512, 5.41, 16.838], [7.67, 5.383, 18.884], [2.434, 2.959, 22.229], [4.184, 4.373, 22.714], [4.143, 5.099, 18.659], [0.583, 0.211, 18.801], [4.184, 9.62, 22.728], [5.939, 5.485, 22.434], [6.089, 8.062, 20.134], [9.433, 2.956, 22.233], [0.684, 4.371, 22.714], [2.246, 8.104, 20.073], [2.765, 6.529, 18.964], [2.434, 0.233, 22.432], [9.436, 2.788, 20.128], [4.183, 8.247, 24.2], [9.444, 7.996, 20.073], [7.68, 2.998, 24.187], [0.752, 5.347, 18.846], [7.693, 9.405, 20.609], [9.435, 1.705, 23.816], [2.433, 8.207, 22.244], [4.181, 3.001, 24.185], [0.685, 9.619, 22.728], [7.746, 6.869, 20.335], [9.38, 9.406, 18.612], [4.24, 1.612, 20.343], [1.925, 9.455, 16.134], [0.868, 5.463, 16.832], [7.686, 4.371, 22.718], [0.684, 5.805, 24.245], [9.463, 4.134, 18.617], [4.185, 0.562, 24.245], [5.931, 2.961, 22.23], [5.932, 8.208, 22.245], [4.303, 5.089, 16.644], [7.669, 4.114, 20.551], [0.685, 0.561, 24.246], [0.687, 3.0, 24.185], [6.314, 9.189, 18.474], [2.435, 6.952, 23.824], [4.232, 4.156, 20.535], [7.69, 5.805, 24.248], [9.434, 0.228, 22.437], [5.936, 0.234, 22.434], [0.673, 4.105, 20.579], [9.355, 1.469, 18.377], [0.731, 0.447, 16.632], [0.64, 6.86, 20.286], [9.436, 5.483, 22.43], [9.432, 8.205, 22.243], [4.184, 5.806, 24.244], [5.948, 2.654, 20.113], [7.683, 9.619, 22.73], [5.935, 1.709, 23.815], [0.578, 1.584, 20.336], [2.43, 2.622, 20.12], [6.145, 1.333, 18.448], [5.994, 3.962, 18.531], [2.435, 1.71, 23.814], [7.741, 1.564, 20.436], [2.433, 5.485, 22.429], [4.167, 8.979, 20.39], [0.437, 8.234, 15.652], [7.749, 0.192, 18.962], [7.685, 0.56, 24.25], [9.436, 6.951, 23.824], [0.685, 8.246, 24.2], [5.936, 6.954, 23.826], [9.406, 6.624, 18.499], [7.68, 8.245, 24.201], [5.636, 6.492, 19.008], [6.107, 3.793, 16.17], [8.578, 1.712, 15.054], [4.795, 8.131, 13.95], [9.446, 6.582, 16.164], [9.303, 9.513, 14.434], [5.563, 7.967, 16.393], [1.903, 9.109, 18.334], [9.501, 5.764, 14.081], [2.376, 3.967, 18.622], [3.92, 9.509, 16.636], [6.885, 6.856, 13.626], [4.261, 0.056, 18.581], [0.664, 9.416, 20.566], [4.507, 10.428, 12.65], [2.603, 6.096, 15.401], [10.248, 2.513, 16.36], [2.344, 1.248, 18.615]]}, "notes_on_the_results": {"known_limit": "Where our DFT code holds a lanthanide's 4f shell in the core, it uses pslibrary's PAW files with an added f projector. That projector was set by agreement with VASP, so a repeat in VASP isn't wholly independent. "}, "run_times": ["melt and quench of 2 cells with the learned potential PET-MAD, 64 runs (161 atoms): 2,015 to 6,331 s each on 4 vCPUs (AMD EPYC, Intel Xeon).", "r²SCAN relaxation in our DFT code, 127 runs (161 atoms): 126 to 974 s each on 16 vCPUs (AMD EPYC, Intel Xeon).", "HSE06 single point in our DFT code, 4 runs (161 atoms): 677 to 1,255 s each on 16 vCPUs (AMD EPYC, Intel Xeon)."]}